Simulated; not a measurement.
{"formula": "Hf3N4", "space_group": "C2/m", "property": "Seebeck coefficient against doping and temperature", "of": {"carriers": "holes"}, "method": {"name": "Boltzmann equation at a constant relaxation time, on r²SCAN's bands with spin–orbit coupling", "program": "The DFT code and BoltzTraP2 26.3.1", "known_error": "In our only tests with gaps over 1 eV in r²SCAN, on three oxides and TiCoSb, whose gaps reach 2.2 eV, it fell short of all 14 measured coefficients, typically by a third."}, "notes": ["BoltzTraP2 interpolated the bands from 641 k-points that symmetry leaves distinct, and misses further points near the edges by about 1 meV.", "Each mass is that of one parabolic band with as many holes and the same conductivity or Seebeck coefficient.", "The values without an axis are for grains of all orientations side by side. In so low a symmetry the axes are the conductivity's principal ones, which are found anew at each doping and temperature.", "While one sign of carrier conducts, the coefficient depends on how the relaxation time changes with energy, and not on its length. The second set of values has scattering in proportion to the density of states, which in doped crystals missed measurements by more, nearly always falling short, and sometimes had the wrong sign.", "Doping only moves the Fermi level in the static crystal's bands, which is crude at 10²¹ per cm³. Phonon drag and polarons are left out, and whether the crystal can be so doped or so heated isn't calculated.", "The remaining notes are on the crystal's structure and ground state.", "The gap in r²SCAN is typically 20 to 30% too narrow, by our tests."], "caution": "Some of these results are doubtful; see the notes after them.", "structure": {"cell": {"a": 10.579, "b": 3.201, "c": 5.631, "beta": 105.48}, "sites": [["Hf", "2a", 0, 0, 0], ["Hf", "4i", 0.2272, 0, 0.7262], ["N", "4i", 0.1547, 0, 0.3401], ["N", "4i", 0.3799, 0, 0.1098]], "relaxed_in": "r²SCAN", "starting_structure": "a calculated one from the Open Quantum Materials Database"}, "values": {"net_doping_per_cm3": [1e+18, 1e+19, 1e+20, 1e+21], "seebeck_coefficient_microvolt_per_K": {"300 K": [593, 396, 206, 63], "600 K": [686, 488, 293, 125], "900 K": [734, 547, 351, 171]}, "seebeck_coefficient_with_scattering_by_density_of_states_microvolt_per_K": {"300 K": [542, 346, 161, 18], "600 K": [627, 429, 234, 64], "900 K": [644, 481, 285, 106]}, "seebeck_coefficient_by_axis_microvolt_per_K": {"best conducting": {"300 K": [584, 386, 197, 56], "600 K": [674, 476, 281, 115], "900 K": [726, 534, 338, 160]}, "second": {"300 K": [608, 410, 219, 68], "600 K": [699, 500, 305, 132], "900 K": [734, 558, 361, 179]}, "third": {"300 K": [596, 398, 208, 70], "600 K": [694, 496, 301, 133], "900 K": [749, 557, 360, 178]}}, "conductivity_over_relaxation_time_1e18_per_ohm_m_s": {"300 K": [0.035, 0.35, 3.4, 29], "600 K": [0.031, 0.31, 3.1, 27], "900 K": [0.028, 0.27, 2.7, 24]}, "conductivity_over_relaxation_time_by_axis_1e18_per_ohm_m_s": {"best conducting": {"300 K": [0.054, 0.53, 5.1, 39], "600 K": [0.044, 0.44, 4.3, 34], "900 K": [0.037, 0.36, 3.6, 31]}, "second": {"300 K": [0.03, 0.31, 3.1, 31], "600 K": [0.03, 0.3, 3.0, 28], "900 K": [0.029, 0.28, 2.8, 26]}, "third": {"300 K": [0.02, 0.2, 2.0, 18], "600 K": [0.019, 0.19, 1.9, 17], "900 K": [0.017, 0.17, 1.7, 16]}}, "undoped_seebeck_coefficient_microvolt_per_K": {"900 K": -143}, "undoped_seebeck_coefficient_with_scattering_by_density_of_states_microvolt_per_K": {"900 K": -552}, "undoped_seebeck_coefficient_by_axis_microvolt_per_K": {"best conducting": {"900 K": -413}, "second": {"900 K": 152}, "third": {"900 K": 260}}, "undoped_conductivity_over_relaxation_time_1e18_per_ohm_m_s": {"900 K": 0.0044}, "undoped_conductivity_over_relaxation_time_by_axis_1e18_per_ohm_m_s": {"best conducting": {"900 K": 0.0072}, "second": {"900 K": 0.004}, "third": {"900 K": 0.0019}}, "undoped_carriers_of_each_sign_per_cm3": {"900 K": 6.3e+16}, "fermi_level_below_the_valence_band_top_eV": {"300 K": [-0.11, -0.05, 0.02, 0.15], "600 K": [-0.29, -0.17, -0.04, 0.13], "900 K": [-0.48, -0.3, -0.12, 0.09]}, "conductivity_mass_in_electron_masses": {"300 K": [0.81, 0.81, 0.82, 0.96], "600 K": [0.91, 0.91, 0.92, 1.1], "900 K": [1.0, 1.0, 1.0, 1.2]}, "seebeck_mass_in_electron_masses": {"300 K": [2.2, 2.2, 2.2, 2.1], "600 K": [2.2, 2.2, 2.2, 2.4], "900 K": [2.3, 2.3, 2.4, 2.5]}, "highest_power_factor_over_relaxation_time_1e10_W_per_m_K2_s": {"300 K": 16, "600 K": 42, "900 K": 71}, "doping_at_that_power_factor_per_cm3": {"300 K": 2e+20, "600 K": 8e+20, "900 K": 1e+21}, "seebeck_coefficient_at_that_power_factor_microvolt_per_K": {"300 K": 141, "600 K": 138, "900 K": 171}, "gap_of_these_bands_eV": 1.31}, "ground_state": {"method": "r²SCAN", "program": "dft", "energy_above_hull_meV_per_atom": 0, "magnetic_order": "none"}, "notes_on_the_results": {"notes": ["The undoped crystal's own electrons and holes change the coefficient by 10 μV/K or more up to 10¹⁸ per cm³ at 900 K, and the second set's often at heavier doping and lower temperature too. Those values hang on the gap, and on giving electrons and holes the same relaxation time. r²SCAN usually makes a gap too narrow. HSE06 gives these bands a gap of 1.88 eV.", "The bands have a gap of 1.31 eV, against a gap of 1.30 eV without spin–orbit coupling.", "Within 0.3 eV of their top, the valence bands have maxima at the zone-boundary point k = (1, 0, −0.5) (one valley), at Γ (one valley, 0.01 eV lower) and at Γ (one valley, 0.09 eV lower). Here k is in the reciprocal axes of the conventional cell. Valleys with a barrier of under 15 meV between them count as one.", "The undoped values hang on the gap, and the coefficient above all on the assumption that electrons and holes have the same relaxation time. At 900 K they hold only for a perfect crystal, since a real one's defects can outnumber so few carriers. At 300 and 600 K the gap is too wide for the sums to give them.", "The highest power factor is sought among the dopings of 10¹⁷ to 10²¹ per cm³ that give the coefficient the carriers' own sign, and leave the Fermi level within 0.5 eV of the gap. At 900 K it is still rising at one of those limits."]}, "run_times": {"this_property": ["r²SCAN+SOC single point with band energies, 3 runs (7 atoms, 108 k-points): from 16 s (bands at 121 k-points) to 23 s (bands at 258 k-points) on 16 vCPUs (AMD EPYC), summing to 59 s.", "BoltzTraP2, band interpolation and Boltzmann transport (7 atoms, 4 bands, 641 irreducible k-points): 12 s on 4 vCPUs (AMD EPYC).", "BoltzTraP2, band interpolation and search for valleys (7 atoms, 4 bands, 641 irreducible k-points): 9 s on 4 vCPUs (AMD EPYC).", "Together these used 17 vCPU-minutes."]}}